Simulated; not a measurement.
{"formula": "AgMnBr5", "space_group": "P1", "property": "refractive index and optical absorption", "method": {"name": "r²SCAN+U+rVV10 by independent particles, moved to HSE06's gap, without excitons, local fields, phonons or spin–orbit coupling", "program": "dft", "known_error": "We have no test on magnets, and in our tests on 54 other crystals with direct gaps over 1.2 eV, it missed the refractive index measured below the gap by 3% on average."}, "notes": ["HSE06 can hold up moments and open a false gap in a compound that is really a metal, as many with one d electron or a mixed valence are.", "The onsets share the error of HSE06's gap. In our tests on 44 magnetic insulators of 3d metals, HSE06 missed the measured gap, mostly an edge of absorption, by 0.7 eV on average, and was usually too wide.", "The remaining notes are on the crystal's structure and ground state.", "In our tests on five chlorides and bromides, the gap in r²SCAN with a U was up to 1.5 eV too narrow.", "r²SCAN+U+rVV10 can choose the wrong magnetic order, or give one to a crystal that really has none."], "caution": "Some of these results are doubtful; see the notes after them.", "values": {"refractive_index_at_long_wavelengths": 3.03, "electronic_permittivity": 9.18, "refractive_index_at_589_nm": 1.85, "refractive_index_at_589_nm_by_polarisation": {"at 33° from b": 1.45, "at 15° from c": 1.63, "at 46° from a": 2.42}, "birefringence_at_long_wavelengths": 0.761, "birefringence_at_589_nm": 0.969, "abbe_number": null, "onset_of_direct_absorption_at_1_per_μm_eV": 0.93, "onset_above_band_gap_eV": 0.02, "onset_of_direct_absorption_at_10_per_μm_eV": 0.97, "direct_absorption_at_589_nm_per_μm": 28, "efficiency_of_an_ideal_solar_cell_0.5_μm_thick_by_direct_absorption_percent": 29.5}, "structure": {"cell": {"a": 6.351, "b": 6.81, "c": 10.639, "alpha": 108.65, "beta": 97.11, "gamma": 105.13}, "sites": [["Ag", "1a", 0, 0, 0], ["Ag", "1a", 0.2639, 0.0592, 0.4532], ["Mn", "1a", 0.5815, 0.0018, 0.7652], ["Mn", "1a", 0.6688, 0.9974, 0.2468], ["Br", "1a", 0.027, 0.2557, 0.2459], ["Br", "1a", 0.2875, 0.7667, 0.2279], ["Br", "1a", 0.3, 0.6893, 0.5911], ["Br", "1a", 0.3937, 0.253, 0.715], ["Br", "1a", 0.4386, 0.0543, 0.9952], ["Br", "1a", 0.6125, 0.3159, 0.4124], ["Br", "1a", 0.7201, 0.6925, 0.0716], ["Br", "1a", 0.817, 0.7581, 0.7518], ["Br", "1a", 0.8487, 0.8941, 0.4471], ["Br", "1a", 0.9309, 0.3073, 0.8872]], "relaxed_in": "r²SCAN+U+rVV10 (U = 1.7 eV on Mn)", "starting_structure": "a calculated one from the Alexandria database"}, "ground_state": {"method": "r²SCAN+U+rVV10", "program": "dft", "energy_above_hull_meV_per_atom": 117, "magnetic_order": "antiferromagnetic"}, "notes_on_the_results": {"notes": ["Every transition is moved up by 0.61 eV, which makes the least direct gap 0.93 eV, as in HSE06. The band gap in HSE06 is 0.91 eV, and without phonons nothing is absorbed between the two.", "The transition across r²SCAN+U+rVV10's least direct gap is weak: its Kane energy 2|p|²/m is 0.04 eV, as a mean over polarisations. No transition at that point up to 3.0 eV higher has a mean Kane energy of 1 eV. But absorption is strong just above that gap, so the transition across the least direct gap doesn't describe the edge.", "The polarisations' onsets lie close together: their spread, from where one reaches 1 per μm to where all do, is 0.02 eV.", "Up to 8 eV, the mean ε₂, smoothed by 0.1 eV, has peaks of 11 at 1.1 eV and 2.5 at 4.7 eV.", "Light of 589 nm lies above the direct gap, so the index there is the real part of a complex one, which we haven't tested and which can change fast with the wavelength. The mean index doesn't rise from 656 nm to 486, where it is 2.01 and 1.66, so it has no Abbe number.", "Sunlight (AM1.5G) offers 52.1 mA/cm² above the band gap of 0.91 eV, of which a film 500 nm thick on a mirror, with no reflection at its front, absorbs 51.7. With only the radiative loss of a perfect absorber with that gap, a film's efficiency would be 29.5%. That is as uncertain as the absorption near the edge.", "The shift exceeds the gap that it corrects, so the strength of the absorption near the edge is uncertain. Where that absorption is strong, the index is uncertain too, even at long wavelengths. In a magnet one shift for all transitions is crude, and those within an ion's own shell, which colour many such crystals, are missing. Local fields would lower the index and the absorption most for light polarised perpendicular to its layers. In our tests on four layered semiconductors, that index less the one within the layers was 0.2 to 0.6 too high, so a large birefringence may be half the real one, and a small one many times too small or of the wrong sign.", "The remaining notes are on the crystal's structure and ground state.", "The crystal's relaxation began in space group C2/c with 14 atoms in the primitive cell, and didn't keep that symmetry.", "The pattern of the opposed spins is in doubt, since the order that was lowest in rougher runs seems to lack a change of structure by which the ground state gained."]}, "run_times": {"this_property": ["HSE06 single point with band energies, 3 runs (28 atoms, 12 k-points, spin-polarised): from 3.8 min (bands at 14 k-points) to 4.9 min (bands at 8 k-points) on 32 vCPUs (Intel Xeon), summing to 13 min.", "PBEsol+U single point, 2 runs (28 atoms, 9 k-points, spin-polarised): 19 to 48 s each on 4 vCPUs (Intel Xeon).", "PBEsol+U search for the lowest filling of the orbitals (28 atoms, 9 k-points, spin-polarised, light settings): 4.3 min on 4 vCPUs (Intel Xeon).", "r²SCAN+U+rVV10 single point with independent-particle optics (28 atoms, 54 k-points, 302 bands, k·p interpolation between the k-points, spin-polarised): 2.8 min on 16 vCPUs (AMD EPYC).", "r²SCAN+U+rVV10 single point with independent-particle optics (28 atoms, 54 k-points, 1 k-point for the optics, 56 empty bands, spin-polarised): 92 s on 16 vCPUs (AMD EPYC).", "Together these used 8.3 vCPU-hours."]}}